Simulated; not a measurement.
{"formula": "K4PbPu3O12", "space_group": "Im-3m", "property": "relaxed structure and formation energy", "method": {"name": "r²SCAN", "program": "dft", "known_error": "On compounds of Pa to Cm in our tests, with or without rVV10, it missed over 50 measured formation enthalpies by 0.07 to 0.08 eV per atom and 147 volumes by 2.2% on average."}, "notes": ["A learned potential took the relaxation's first steps, and DFT finished it. No distortion of lower symmetry was looked for, except any that an order of spins or orbitals brings, so the crystal may be unstable against one.", "The values with spin–orbit coupling rest on a further run, with no atom moved and the spins started along c. All the others leave it out. With Pa to Cm we haven't tested the coupling's effect on the formation energy against measurement, and it can differ much between functionals and between programs.", "The hull is built from a list of measured and predicted phases of these elements, in the same method. Most of those were relaxed by a learned potential and then loosely by DFT, which in a few left the potential's cell as it was.", "In our tests the cohesive energies of Th to Cm missed by up to 1 eV per atom.", "Without spin–orbit coupling, which lowers free atoms of Tl, Pb, Bi and Po, the cohesive energy is too high.", "The density takes Pu's mass number as 244.", "A label such as O1 counts that element's sites, in the structure's order.", "The formation energy is relative to bcc K, fcc Pb, distorted δ-Pu (not its usual form, antiferromagnetic in r²SCAN, unlike the real metal) and O₂ molecules.", "Our list of phases has no other structure of this formula, so none was compared.", "A partly filled 5f shell has several states in r²SCAN, and a calculation can end in one that is up to 0.1 eV per atom above the lowest, with another gap and another ranking of the magnetic orders.", "The moments on plutonium are the spins alone, without the orbital moment, which opposes the spin and is usually as large or larger. The real moments on plutonium, and their order, may be quite different, or they may vanish.", "Plutonium has no stable isotope, so this crystal is radioactive.", "Its two gaps alone don't show whether spin–orbit coupling has inverted the bands.", "With spin–orbit coupling a gap in r²SCAN is usually too narrow, unless the bands are inverted, so it needn't be nearer the real one than the gap without.", "r²SCAN can choose the wrong magnetic order, or give one to a crystal that really has none."], "values": {"formation_energy_eV_per_atom": -2.419, "energy_above_hull_meV_per_atom": 24, "cohesive_energy_eV_per_atom": 4.92, "band_gap_eV": 0.37, "density_g_per_cm3": 6.67, "volume_Å3_per_atom": 16.02, "magnetic_order": "ferromagnetic", "kind_of_order_is_decided_in_this_method": true, "net_moment_μB_per_formula_unit": 6.0, "formation_energy_with_spin_orbit_eV_per_atom": -2.47, "band_gap_with_spin_orbit_eV": 0.12, "dimensions_of_bonding": 3, "is_polar": false, "nearest_neighbours_Å": {"Pu–O": 1.9, "Pb–O": 2.41, "K–O": 3.05}, "neighbours": {"K": "12 O (6 at 3.05 and 6 at 3.06 Å) [KO₁₂ cuboctahedron]", "Pb": "6 O at 2.41 Å [PbO₆ octahedron]", "Pu": "6 O (2 at 1.90 and 4 at 2.16 Å, the nearest two 180° apart) [PuO₆ octahedron, uneven bonds]", "O1": "2 Pu at 2.16 Å (180° apart) and 4 K at 3.05 Å", "O2": "1 Pu at 1.90 Å, 1 Pb at 2.41 Å and 4 K at 3.06 Å"}, "shortest_distances_of_other_pairs_Å": {"K–Pb": 3.73, "K–Pu": 3.73}, "lowest_mixture_of_other_formulas": [{"formula": "K2Pu2O7", "space_group": "P-1", "share_of_atoms": 0.55, "formation_energy_eV_per_atom": -2.639, "structure_is_by_analogy": true}, {"formula": "K2PuO4", "space_group": "I4/mmm", "share_of_atoms": 0.35, "formation_energy_eV_per_atom": -2.475, "structure_is_from": "the Materials Project"}, {"formula": "PbO", "space_group": "P4/nmm", "share_of_atoms": 0.1, "formation_energy_eV_per_atom": -1.248, "structure_is_from": "the Materials Project"}], "energy_above_that_mixture_meV_per_atom": 24}, "structure": {"cell": {"a": 8.621}, "sites": [["K", "8c", 0.25, 0.25, 0.25], ["Pb", "2a", 0, 0, 0], ["Pu", "6b", 0, 0.5, 0.5], ["O", "12d", 0.25, 0, 0.5], ["O", "12e", 0.2797, 0, 0]], "relaxed_in": "r²SCAN", "before_relaxation": {"source": "a calculated one from the Alexandria database", "space_group": "Im-3m", "cell": {"a": 8.706}, "sites": [["K", "8c", 0.25, 0.25, 0.25], ["Pb", "2a", 0, 0, 0], ["Pu", "6b", 0, 0.5, 0.5], ["O", "12d", 0.25, 0, 0.5], ["O", "12e", 0.279, 0, 0]]}}, "notes_on_the_results": {"notes": ["Through its 6 O, Pb shares corners with 6 Pu. Through its 6 O, Pu shares corners with 2 Pb and 4 Pu (Pu–O–Pu 180°). That count leaves out K.", "Whether the band gap is direct is left open, since the calculated cell is nearly 4 copies of a smaller one, whose bands it folds together. r²SCAN puts the filled 5f levels of plutonium too high and the empty ones too low, so the real gap may be much wider than r²SCAN's, as it was by 1.5 to 2 eV in our tests of three dioxides."]}, "run_times": {"relaxation_and_ground_state": ["The learned potential PET-OMat, first guess at the structure, which DFT may not use (20 atoms): 9 s on 4 vCPUs (AMD EPYC).", "r²SCAN single point, 7 runs: from 26 s (20 atoms, 3×3×3 k-mesh, spin-polarised) to 72 s (40 atoms, 16 k-points, spin-polarised, light settings) on 4 vCPUs (Intel Xeon), summing to 5.6 min.", "r²SCAN single point, 12 runs (spin-polarised): from 17 s (20 atoms, 6×6×6 k-mesh) to 6.2 min (40 atoms, 128 k-points) on 16 vCPUs (Intel Xeon), summing to 24 min.", "r²SCAN relaxation (20 atoms, 4×4×4 k-mesh, spin-polarised, 5 steps): 57 s on 16 vCPUs (Intel Xeon).", "r²SCAN single point with band energies, 3 runs (20 atoms, 256 k-points, spin-polarised): from 33 s (bands at 12 k-points) to 41 s (bands at 36 k-points) on 16 vCPUs (Intel Xeon), summing to 1.9 min.", "r²SCAN single point with band energies (20 atoms, 32 k-points, bands at 14 k-points, spin-polarised): 59 s on 4 vCPUs (Intel Xeon).", "r²SCAN+SOC single point with band energies, 2 runs (20 atoms, 32 k-points): 2.0 min (bands at 14 k-points) and 8.9 min (with a search for the band edges over many further k-points) on 16 vCPUs (Intel Xeon).", "Together these used 10 vCPU-hours."]}}